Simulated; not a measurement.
{"formula": "Mg3InSn2", "space_group": "Cmmm", "property": "optical response and colour of a metal", "method": {"name": "r²SCAN", "program": "dft", "known_error": "In our tests on 21 metals, its reflectance near 633 nm missed the measured one by 4 percentage points in the median, but by 19 to 28 in copper, TiN and AuAl₂, and in an earlier test by 38 in VN."}, "notes": ["The spectrum is that of independent particles, without local fields or spin–orbit coupling. The free electrons' damping isn't calculated, but taken as 0.1 eV. The transitions between bands are smeared by 0.1 eV, and their lifetimes, which would smooth peaks and dips, are left out.", "A reflectance is a flat surface's at normal incidence, and the colour is that of its mirror reflection in daylight. They and ε are means over polarisations. The film is free-standing and has that mean ε, and the sunlight is AM1.5G. The sphere is far smaller than the wavelength, and a value for a range is a mean over photon energy. The dip is the lowest clear local minimum from 390 to 750 nm, and its place is only rough.", "The lowest plasmon is taken as the first energy at which ε₁ rises through zero with an ε₂ under 2, or under 5 if that zero is sharp. The strongest peak of energy loss can lie far higher. Over 8 eV ε₁ often grazes zero, so the plasmon can be many eV wide, and another zero could have counted. Its energy hasn't been tested against measurement.", "The remaining notes are on the crystal's structure and ground state.", "r²SCAN puts grey tin, the reference for Sn, about 0.1 eV per atom too far below white tin, the metal (against the real difference in Mehl et al., arXiv:2010.07168). So a metal's formation energy can be about 0.1 eV too high for each Sn atom, as our fit to measured intermetallics also finds, with a wide scatter. That changes its energy above the hull only where elemental Sn is a competing phase."], "values": {"unscreened_plasma_energy_of_free_electrons_eV": 9.09, "least_unscreened_plasma_energy_over_polarisations_eV": 7.97, "polarisation_of_plasmon_and_onset": "along b", "lowest_plasmon_eV": 12.43, "interband_onset_eV": null, "reflectance_percent": {"450 nm": 74, "550 nm": 81, "633 nm": 73, "650 nm": 69}, "permittivity_at_633_nm": {"ε1": -12, "ε2": 23}, "dip_in_reflectance": {"wavelength_nm": 730, "reflectance_percent": 61}, "interband_ε2": {"0.5 eV": 42, "0.75 eV": 55, "1 eV": 23, "1.25 eV": 10, "1.5 eV": 7.4, "2 eV": 23, "3 eV": 14, "5 eV": 1.9}, "plasmonic_quality_−ε1/ε2_at_633_nm": 0.52, "colour_CIELAB": {"L*": 91, "a*": -3, "b*": 3, "C*": 4}, "sunlight_absorbed_by_an_opaque_piece_percent": 18, "daylight_through_a_10_nm_film_percent": 17, "width_of_hyperbolic_range_eV": 0.29, "absorption_of_a_small_sphere_in_water_um2_per_um3": {"400 to 700 nm": 8.2, "700 to 1350 nm": 3.8}, "mean_interband_ε2_from_800_to_2500_nm": 26}, "structure": {"cell": {"a": 4.66, "b": 13.923, "c": 4.286}, "sites": [["Mg", "2a", 0, 0, 0], ["Mg", "4i", 0, 0.3327, 0], ["In", "2c", 0.5, 0, 0.5], ["Sn", "4j", 0, 0.1638, 0.5]], "relaxed_in": "r²SCAN", "starting_structure": "a calculated one from the Alexandria database"}, "ground_state": {"method": "r²SCAN", "program": "dft", "energy_above_hull_meV_per_atom": 93, "magnetic_order": "none"}, "notes_on_the_results": {"notes": ["The free electrons' plasma energy is 9.09 eV (9.6 along a, 9.6 along b and 8.0 along c). The plasmon is given for light polarised along b, where the crystal conducts best. With the transitions between bands, the lowest plasmon lies at 12.43 eV, where that polarisation's ε₁ rises through zero and ε₂, with the free electrons' part, is 0.10. By axis, the lowest plasmons are: none under 8 eV along a, none under 8 eV along b and 1.64 eV along c.", "Up to 8 eV, the mean ε₂ of the transitions between bands has a local peak of 26 at 2.1 eV. For light polarised along b, the ε₂ of the transitions between bands is already over 1 at 0.3 eV, the lowest energy that is looked at, so no onset is given. A clear window, in which it stays under 1 just above the plasmon, is looked for only where the plasmon lies under 5 eV.", "At 633 nm, by axis, ε is −33 + 24i along a, −32 + 23i along b and 30 + 21i along c. Depending on the polarisation, it reflects 83% along a, 83% along b and 53% along c, a contrast of 30 points.", "Between 0.5 and 5 eV, a small sphere of it in water absorbs with its most prominent peak at 1.59 eV, where its cross-section for each volume is 18 μm² per μm³ and ε is −3.3 + 3.3i for the polarisation that absorbs most. By 5 eV that cross-section has risen further, to 76. The sphere's plasmon needs ε₁ near −3.5 and a small ε₂.", "From 1.70 eV to 1.99 eV the crystal is hyperbolic: ε₁ is negative for one polarisation and positive for another, and in both larger in size than ε₂. The loss matters least at 1.96 eV, where ε is −33 + 23i along a, −32 + 23i along b and 30 + 22i along c. Its lower end is set by the positive ε₁, and just beyond it ε is 3.3 + 3.9i along c. Its upper end is set by the positive ε₁, and just beyond it ε is 31 + 32i along c."]}, "run_times": {"this_property": ["r²SCAN single point with independent-particle optics (6 atoms, 400 k-points, 100-point k-mesh for the optics, 77 bands, k·p interpolation between the k-points): 63 s on 4 vCPUs (AMD EPYC)."]}}